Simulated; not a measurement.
{"film": "amorphous In–Ga–Zn oxide (In:Ga:Zn = 2:3:1)", "defect": "one added H", "method": "Plane-wave PAW DFT in VASP 6.6.1, with the potentials In_d, Ga_d_GW, Zn, O and H, at 450 eV, in a periodic amorphous cell of about 72 metal atoms, made self-consistent at the one k-point (¼, ¼, ¼). Each run begins with a rough one in PBEsol, which in a charged cell gives a BRMIX warning, as it starts from neutral atoms. Every run is a single point at a structure that r²SCAN relaxed in our DFT code, in a cell that a learned potential had quenched. A defect's structure is a minimum from a search about one site. It needn't be the lowest there, nor its charge the stable one. The cell has one defect for about 100 O, and a uniform background cancels any charge. Its O are matched to the perfect film's by the least movement, which also names any vacant site, and a distance from the defect is from the nearest of that site and its H. r²SCAN and LAK are meta-GGAs, and HSE06 is a screened hybrid. A shift is a core electron's binding energy, as XPS sees it, less its element's mean in the perfect cell. An initial-state shift has no hole, and is that of the depth of r²SCAN's 1s level, for the metals too. A shift with the hole comes from the cost in total energy of taking an electron from one atom's O 1s, In 3d, Ga 2p or Zn 2p shell and out of the cell, while the valence electrons relax, without spin, and the atoms and the other core electrons are held. That cost less the 1s level's depth is set against its mean over eight O, or two atoms of that metal, drawn at random from the perfect cell, and the difference is added to the initial-state shift. A defect's cell is aligned with the perfect one on the levels of the half of the atoms that lie furthest from the defect. The atoms described are any hydroxyl's O, the nearest metal to any H on metal and, where electrons are trapped, the nearby metal or pair of metals whose spheres gain most s electrons in r²SCAN. Beside an H, those must also match the metals that hold the electrons in our DFT code. If that leaves no O or no metal, the most changed one is added, which is that within 4 Å whose 1s level the defect moves most, up or down. In, Ga and Zn count as bonded to O within 2.65, 2.35 and 2.5 Å, and to H within 2.45, 2.2 and 2.25, and H to O within 1.3.", "film's_making": "The film is modelled by 8 cubic, periodic and stoichiometric cells of 174 atoms, with no surface and no hydrogen of their own. A learned potential cooled each from a melt, at 10 K/ps from 1,900 to 700 K, at no pressure. r²SCAN relaxed the cells to zero pressure, though a cube keeps a shear stress of about 1 GPa, and aged them: it put a vacancy (neutral, and +2) or a proton at each O, or a hydride beside each metal atom, relaxed, undid that and relaxed again, and kept any form that was over 0.04 eV lower with no O–O or metal–metal bond. A wider search can still find lower ones. A sputtered or ALD film isn't made so, and its structure may differ.", "known_errors": "An initial-state shift can have the wrong sign beside a defect: in our first 450 or so defects, r²SCAN's hole added 0.4 to 1.0 eV at a hydroxyl, and took 0.3 to 1.0 eV from a metal with trapped electrons, 0.2 ± 0.1 from a hydride's metal and 0.1 ± 0.2 from an O beside a vacancy. Beside a charged defect that was alone, with no free carriers, the shifts would be roughly 0.2 eV higher for each positive charge and lower for each negative one, which can be 100% of them, and that isn't added. The few drawn atoms leave the zero of the shifts with a hole unsure by about 0.04 eV, or 8% of a shift of 0.5 eV. In five defects' cells, a cutoff of 600 eV or four k-points moved r²SCAN's shifts by at most 0.01 eV, or 2% of their mean size. Between gases, such shifts were within about 5% of those of PySCF with all electrons, though each metal had only two or three gases. No larger cell was tried, and no second code has repeated a film.", "lab_check": "Against hydroxyls' measured O 1s shifts in eight crystalline hydroxides and oxyhydroxides, r²SCAN's were 14% (0.16 eV) off on average, mostly too small, which passes our bar of 25%. LAK's and HSE06's were 12% off. In amorphous InGaZnO₄, ZnGa₂O₄ and ZnAl₂O₄, seven separations of O 1s from a metal's line, less the same in that metal's own oxide, were 92% (0.23 eV) off in r²SCAN, which misses that bar, though the sources themselves scatter by 0.1 to 0.3 eV. The shifts of metal–metal bonds in GaSe and InSe had the right sign and were 33% too small, but are too few for a test. No shift at a vacancy or a hydride was checked.", "series": "XPS shifts: added H atoms in amorphous In–Ga–Zn oxide (In:Ga:Zn = 2:3:1)", "cell": {"name": "cell 6, site 72", "atoms_with_no_defect": "In24 Ga36 Zn12 O102", "side_Å": 13.13, "film's_density_g/cm³": 5.81}, "charge": "+1", "hydrogen_is": "a hydroxyl", "atoms_within_4_Å_of_the_defect_or_described_below,_by_their_numbers_in_this_cell,_xyz_in_Å": "H 174: 0.00 0.00 0.00; O 150: -0.31 0.67 0.63; Ga 46: 1.19 1.61 1.39; O 107: -1.61 0.60 -1.84; O 125: 1.08 0.27 -2.43; Ga 27: -1.13 2.19 -1.04; Ga 47: -1.80 -0.05 2.04; O 79: 2.61 1.52 0.26; O 112: 2.61 -1.63 -0.57; O 166: -3.04 -0.58 0.79; O 74: 0.53 2.94 -1.43; O 115: -0.71 -1.21 3.03; Ga 56: 2.35 -1.01 -2.29; In 3: -3.25 -0.44 -1.28; O 72: 1.52 0.91 3.05; O 144: -1.87 1.74 2.50; O 117: 0.51 3.29 1.59; In 14: 2.40 1.99 -1.98; In 22: -0.48 0.44 -3.72; Ga 32: 3.84 -0.08 -0.22; O 83: -2.14 3.27 0.04", "about_this_form": ["A wider search in r²SCAN has since found a lower form at this site and charge."], "atoms": [{"line": "O 1s of atom 150", "is": "a hydroxyl's O", "neighbours_(and_how_many_O_each_metal_has)": "Ga at 1.93 Å (4 O), Ga at 2.17 Å (5 O); H at 0.971 Å", "from_the_defect_Å": 0.97, "in_the_perfect_film": "Ga at 1.85 Å (4 O), Ga at 1.88 Å (4 O), Ga at 2.00 Å (5 O)", "moved_from_there_Å": 0.2, "initial-state_shift_in_r²SCAN_eV": 1.43, "of_which_the_change_from_the_perfect_film_eV": 1.44, "shift_with_the_hole_eV": {"r²SCAN": 2.17, "LAK": 2.27, "HSE06": 2.18}}, {"line": "Ga 2p of atom 46", "is": "the most changed metal within 4 Å", "neighbours": "O at 1.82, 1.82, 1.84 and 1.93 Å; nearest metal Ga at 3.27 Å", "from_the_defect_Å": 2.44, "in_the_perfect_film": "O at 1.83, 1.84, 1.85 and 1.85 Å; nearest metal Ga at 3.14 Å", "moved_from_there_Å": 0.08, "initial-state_shift_in_r²SCAN_eV": 0.16, "of_which_the_change_from_the_perfect_film_eV": 0.38, "shift_with_the_hole_eV": {"r²SCAN": 0.22, "LAK": 0.2, "HSE06": 0.22}}], "other_atoms_within_4_Å": {"columns": "the atom (and its neighbours), its distance from the defect in Å, its initial-state shift in r²SCAN, and the change in that from the perfect film, in eV", "rows": ["O 107 (In2Ga) 2.51 0.10 0.33", "O 125 (In2Ga) 2.68 -0.32 0.12", "Ga 27 (4 O, was 5 O) 2.68 0.08 0.33", "Ga 47 (5 O, was 4 O) 2.72 0.34 0.23", "O 79 (In2Ga2) 3.03 -0.05 0.09", "O 112 (InGa2) 3.12 -0.62 -0.01", "O 166 (In2Ga) 3.19 0.34 -0.01", "O 74 (In2GaZn) 3.31 0.04 0.13", "O 115 (InGa2) 3.34 0.39 0.14", "Ga 56 (4 O) 3.43 -0.34 -0.01", "In 3 (4 O) 3.52 0.27 0.09", "O 72 (InGa2) 3.53 0.47 0.13", "O 144 (InGa2) 3.58 -0.17 0.06", "O 117 (InGa2) 3.69 -0.05 0.21", "In 14 (6 O) 3.70 -0.17 0.08", "In 22 (6 O) 3.77 0.15 0.11", "Ga 32 (5 O) 3.84 -0.39 0.01", "O 83 (In2Ga) 3.91 -0.17 0.29"]}, "initial-state_shifts_in_r²SCAN_of_the_cell's_101_O_other_than_a_hydroxyl's": {"mean_change_from_the_perfect_film_of_the_11_within_4_Å_eV": 0.13, "greatest_eV": {"here": 1.12, "at_the_same_sites_in_the_perfect_film": 1.09}, "number_over_+0.8_eV": {"here": 2, "at_the_same_sites_in_the_perfect_film": 1}}, "rough_addition_to_the_shifts_beside_the_defect_if_it_were_alone,_with_no_background_or_free_carriers,_as_a_point_charge_in_the_film's_calculated_static_permittivity_eV": 0.2, "mean_seconds_for_one_hole_on_16_vCPUs,_with_the_last_two_starting_from_r²SCAN's_orbitals": {"the start in PBEsol": 348, "r²SCAN": 504, "LAK": 526, "HSE06": 2928}, "run_times": ["r²SCAN ground state, with core levels and field gradients, in VASP, 2 runs (174 to 175 atoms): 623 to 743 s each on 16 vCPUs (AMD EPYC, Intel Xeon).", "single points with a core hole in r²SCAN, then LAK, then HSE06, in VASP, 2 runs (175 atoms): 4,217 to 4,399 s each on 16 vCPUs (Intel Xeon).", "LAK ground state, with core levels and field gradients, in VASP (175 atoms): 804 s on 16 vCPUs (AMD EPYC).", "HSE06 ground state, with core levels and field gradients, in VASP (175 atoms): 3,614 s on 16 vCPUs (AMD EPYC)."]}